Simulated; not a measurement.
{"material": "amorphous Ti₀.₇Al₀.₃O₁.₈₅ on Si", "family": "amorphous insulators on silicon, germanium and other cubic channels", "design": {"channel": "Si", "host": "Ti", "guest": "Al", "share": 0.3, "nitrogen": 0}, "what": "one periodic stack of amorphous Ti₀.₇Al₀.₃O₁.₈₅ and Si(001), with two interfaces", "formula": "Al12Ti28O90Si88", "method": "A stack is periodic, with two abrupt interfaces on Si(001), and has no native oxide, interlayer, hydrogen or fixed charge. The insulator has just enough extra anions to take the electrons of the faces' cut bonds. The insulator was melted and quenched between the faces by the learned potential PET-MAD, with every mass set to 25 u, under restraints that keep the channel whole, its back bonds free of anions, the anions apart and the film unpolarised. Then r²SCAN relaxed it for up to about eight steps at one k-point, with the channel's inner planes held, and lined up the two sides by the potentials at their atoms. The insulator's edges are medians over 6 cells of the glass alone, which PET-MAD quenched and r²SCAN relaxed. They are from PBE0 with 1/ε∞ of exact exchange, in one snapshot of PET-MAD's zero-point and 300 K vibrations. The channel's edges are HSE06's at r²SCAN's lattice, with the valence edge raised as spin–orbit coupling raises r²SCAN's. The code is our DFT code, but for the channel's lattice and spin–orbit shift and the glass's ε∞, which are VASP's.", "check_against_measurements": {"summary": "This method failed its check, against internal photoemission from one group on 12 channels and photoemission from seven groups on silicon. Between channels, a change in the insulator's conduction edge over the channel's valence edge was 0.68 eV off (root mean square), where 0.5 was allowed and predicting no change gives 0.70. A change of insulator was 0.69 eV off for electrons, against 0.64, and 0.87 for holes, against 0.92. Without silica, both were about twice as far off as predicting no change. Against internal photoemission, the conduction edges of insulators other than silica lay 0.5 eV too low on silicon, on average, and 0.5 eV too high on germanium. Barriers for holes were 0.7 eV too high on average, and Al₂O₃'s and HfO₂'s on silicon 0.9 to 2.3 eV too high. Nine of the alloy channels weren't compared, SiGe among them. The channel's gap, which the barrier for electrons subtracts, is unchecked, as are the density, the permittivity and the bonds.", "properties": {}}, "caveats": ["The potential feels no long-range field, and it sets where the ions near the interface end up, and so the interface's dipole. Melting eight pairs again in r²SCAN moved their mean barriers by up to 0.7 eV, and the standard errors leave that out.", "A stack has a gap if r²SCAN gives it over 0.3 eV at its one k-point. The others are averaged in, and the mean is unsound if they are the majority.", "By our own rule, a cell is partly crystallised if its cations' strongest Bragg peak is over half a perfect crystal's. Glassy ones have 0.15 to 0.4 of it, and some lie between.", "The hybrid's gaps of these glasses can miss those of real films by about 2 eV either way. Silica's is 9.9 eV against a measured 8.9 (Afanas'ev and Stesmans, 2000)."], "against_photoemission": "This very pair wasn't compared. In the check's TiO₂ on Si, the barrier for holes is 1.13 eV above one group's measured value. This design may miss by another amount.", "this_stack": {"electron_barrier_ev": null, "hole_barrier_ev": null, "r2scan_gap_at_one_k_point_ev": 0.025}, "mean_of_all_stacks": {"electron_barrier_ev": null, "hole_barrier_ev": null, "percent_with_a_gap": 20.0}, "partly_crystallised": false, "strongest_bragg_peak_of_the_cations": 0.228, "mean_atom_of_the_channel_faces": {"bonds_to_insulator_anions": 2.062, "bonds_to_insulator_cations": 0.062, "bonds_along_the_face": 0.0, "share_with_under_four_bonds": 0.0}, "largest_force_left_ev_angstrom": 0.08, "quench_ps": 13.8, "structure_from_learned_potential": {"lattice_angstrom": [[10.88, 0.0, 0.0], [0.0, 10.88, 0.0], [0.0, 0.0, 31.393]], "sites_fractional": [["Si", 0.0141, 0.0349, 0.4321], ["Si", 0.229, 0.2345, 0.4287], ["Si", 0.0098, 0.5234, 0.4301], ["Si", 0.2188, 0.7254, 0.4324], ["Si", 0.5088, 0.0223, 0.428], ["Si", 0.7227, 0.2238, 0.4333], ["Si", 0.5077, 0.5317, 0.4371], ["Si", 0.726, 0.7309, 0.437], ["Si", 0.1192, 0.3786, 0.3887], ["Si", 0.3698, 0.1287, 0.3857], ["Si", 0.1163, 0.8774, 0.3922], ["Si", 0.3695, 0.6279, 0.3899], ["Si", 0.6173, 0.3798, 0.3947], ["Si", 0.8702, 0.1307, 0.3885], ["Si", 0.6225, 0.8728, 0.3913], ["Si", 0.8666, 0.6308, 0.3896], ["Si", 0.9975, 0.2522, 0.3457], ["Si", 0.2459, 0.9953, 0.3466], ["Si", 0.9962, 0.7523, 0.347], ["Si", 0.2502, 0.499, 0.3464], ["Si", 0.5009, 0.2554, 0.3468], ["Si", 0.7489, 0.9969, 0.3472], ["Si", 0.4983, 0.7503, 0.3469], ["Si", 0.7463, 0.4972, 0.3482], ["Si", 0.125, 0.125, 0.3032], ["Si", 0.375, 0.375, 0.3032], ["Si", 0.125, 0.625, 0.3032], ["Si", 0.375, 0.875, 0.3032], ["Si", 0.625, 0.125, 0.3032], ["Si", 0.875, 0.375, 0.3032], ["Si", 0.625, 0.625, 0.3032], ["Si", 0.875, 0.875, 0.3032], ["Si", 0.0, 0.0, 0.2599], ["Si", 0.25, 0.25, 0.2599], ["Si", 0.0, 0.5, 0.2599], ["Si", 0.25, 0.75, 0.2599], ["Si", 0.5, 0.0, 0.2599], ["Si", 0.75, 0.25, 0.2599], ["Si", 0.5, 0.5, 0.2599], ["Si", 0.75, 0.75, 0.2599], ["Si", 0.125, 0.375, 0.2166], ["Si", 0.375, 0.125, 0.2166], ["Si", 0.125, 0.875, 0.2166], ["Si", 0.375, 0.625, 0.2166], ["Si", 0.625, 0.375, 0.2166], ["Si", 0.875, 0.125, 0.2166], ["Si", 0.625, 0.875, 0.2166], ["Si", 0.875, 0.625, 0.2166], ["Si", 0.0, 0.25, 0.1733], ["Si", 0.25, 0.0, 0.1733], ["Si", 0.0, 0.75, 0.1733], ["Si", 0.25, 0.5, 0.1733], ["Si", 0.5, 0.25, 0.1733], ["Si", 0.75, 0.0, 0.1733], ["Si", 0.5, 0.75, 0.1733], ["Si", 0.75, 0.5, 0.1733], ["Si", 0.125, 0.125, 0.13], ["Si", 0.375, 0.375, 0.13], ["Si", 0.125, 0.625, 0.13], ["Si", 0.375, 0.875, 0.13], ["Si", 0.625, 0.125, 0.13], ["Si", 0.875, 0.375, 0.13], ["Si", 0.625, 0.625, 0.13], ["Si", 0.875, 0.875, 0.13], ["Si", 0.0021, 0.9997, 0.0874], ["Si", 0.2496, 0.2507, 0.0872], ["Si", 0.0031, 0.4964, 0.0838], ["Si", 0.2493, 0.7465, 0.0856], ["Si", 0.5061, 0.0006, 0.0863], ["Si", 0.746, 0.2538, 0.0859], ["Si", 0.4969, 0.5038, 0.0848], ["Si", 0.7457, 0.7556, 0.0858], ["Si", 0.1311, 0.3651, 0.0394], ["Si", 0.3863, 0.1351, 0.0465], ["Si", 0.1265, 0.8751, 0.0437], ["Si", 0.3697, 0.6257, 0.0385], ["Si", 0.6271, 0.3835, 0.041], ["Si", 0.8766, 0.1272, 0.0462], ["Si", 0.6244, 0.8823, 0.0381], ["Si", 0.8717, 0.6285, 0.0445], ["Si", 0.9913, 0.2439, 0.9978], ["Si", 0.2828, 0.9863, 0.0089], ["Si", 0.9775, 0.7695, 0.002], ["Si", 0.2723, 0.471, 0.9938], ["Si", 0.4863, 0.273, 0.9985], ["Si", 0.7835, 0.9893, 0.9986], ["Si", 0.5, 0.7512, 0.9951], ["Si", 0.7192, 0.5438, 0.9991], ["O", 0.443, 0.8437, 0.7418], ["Ti", 0.293, 0.469, 0.7081], ["Ti", 0.4421, 0.018, 0.7575], ["O", 0.2757, 0.7737, 0.4768], ["Ti", 0.4314, 0.3503, 0.6322], ["Al", 0.8541, 0.4109, 0.9328], ["O", 0.8305, 0.2576, 0.6571], ["O", 0.1844, 0.862, 0.7266], ["O", 0.5217, 0.6835, 0.6155], ["Al", 0.6788, 0.179, 0.9274], ["Ti", 0.5263, 0.7788, 0.8861], ["O", 0.268, 0.7362, 0.5939], ["O", 0.2056, 0.0073, 0.8843], ["O", 0.7869, 0.7761, 0.4815], ["O", 0.6225, 0.7039, 0.6967], ["O", 0.3831, 0.1789, 0.6259], ["O", 0.3576, 0.8022, 0.6644], ["O", 0.6181, 0.6297, 0.4477], ["O", 0.382, 0.8857, 0.9857], ["Ti", 0.1077, 0.847, 0.8804], ["Al", 0.142, 0.0175, 0.7344], ["O", 0.2361, 0.8015, 0.9173], ["Ti", 0.3496, 0.6607, 0.634], ["Ti", 0.7862, 0.1523, 0.6126], ["O", 0.0186, 0.1502, 0.9587], ["O", 0.6528, 0.3746, 0.7374], ["O", 0.9372, 0.4713, 0.4712], ["O", 0.7175, 0.9162, 0.7408], ["O", 0.7053, 0.491, 0.6515], ["O", 0.3615, 0.3609, 0.7536], ["Ti", 0.7478, 0.4866, 0.7873], ["O", 0.0472, 0.6872, 0.7651], ["O", 0.2944, 0.4615, 0.8291], ["O", 0.276, 0.0408, 0.7707], ["Ti", 0.5202, 0.3251, 0.7694], ["O", 0.5735, 0.2692, 0.6587], ["Ti", 0.799, 0.2024, 0.8458], ["O", 0.4876, 0.8019, 0.5371], ["O", 0.9432, 0.3568, 0.5546], ["O", 0.0744, 0.6693, 0.8741], ["Ti", 0.8404, 0.7761, 0.5381], ["O", 0.7217, 0.8216, 0.5745], ["O", 0.281, 0.9538, 0.5507], ["O", 0.5499, 0.4557, 0.8063], ["Al", 0.982, 0.5485, 0.8532], ["O", 0.5208, 0.1646, 0.7836], ["O", 0.5018, 0.7469, 0.9408], ["Al", 0.0279, 0.8333, 0.7829], ["O", 0.1105, 0.1416, 0.5351], ["O", 0.4374, 0.4972, 0.4814], ["O", 0.2056, 0.0074, 0.6342], ["O", 0.8735, 0.8458, 0.8057], ["O", 0.8647, 0.4979, 0.7475], ["O", 0.8881, 0.6206, 0.5481], ["O", 0.1056, 0.2481, 0.6177], ["Ti", 0.2165, 0.0721, 0.8305], ["Ti", 0.5151, 0.0579, 0.8461], ["O", 0.7539, 0.523, 0.9498], ["Ti", 0.3027, 0.9079, 0.6049], ["O", 0.1504, 0.1449, 0.7029], ["O", 0.649, 0.1302, 0.8729], ["O", 0.0505, 0.4637, 0.8112], ["O", 0.2173, 0.3871, 0.5438], ["Al", 0.0169, 0.5361, 0.7596], ["Ti", 0.6533, 0.2946, 0.5264], ["O", 0.949, 0.0103, 0.4778], ["O", 0.2907, 0.2965, 0.4699], ["O", 0.681, 0.7835, 0.8691], ["Al", 0.8347, 0.9783, 0.7727], ["O", 0.479, 0.9433, 0.6112], ["O", 0.4416, 0.978, 0.471], ["O", 0.6824, 0.048, 0.6404], ["O", 0.791, 0.1101, 0.7985], ["Ti", 0.2125, 0.1733, 0.651], ["O", 0.1439, 0.4452, 0.7395], ["Ti", 0.4132, 0.5644, 0.8088], ["O", 0.3564, 0.613, 0.755], ["Al", 0.7689, 0.7366, 0.8259], ["Al", 0.5905, 0.599, 0.6573], ["O", 0.1283, 0.8977, 0.8216], ["Ti", 0.3035, 0.7566, 0.7186], ["Ti", 0.0957, 0.2892, 0.5612], ["O", 0.6095, 0.6425, 0.9993], ["O", 0.2804, 0.3514, 0.6671], ["Ti", 0.6146, 0.7895, 0.7435], ["O", 0.3663, 0.1311, 0.8447], ["O", 0.1274, 0.1301, 0.4412], ["O", 0.7609, 0.2535, 0.4825], ["O", 0.7782, 0.0595, 0.949], ["O", 0.8825, 0.8806, 0.9875], ["O", 0.888, 0.084, 0.574], ["O", 0.9104, 0.3575, 0.9807], ["Ti", 0.5213, 0.0837, 0.6477], ["O", 0.4489, 0.5111, 0.6669], ["O", 0.024, 0.6968, 0.9609], ["Ti", 0.8664, 0.4731, 0.5241], ["O", 0.2105, 0.5178, 0.9499], ["O", 0.5291, 0.9446, 0.8054], ["O", 0.116, 0.6214, 0.4448], ["O", 0.618, 0.1182, 0.4396], ["O", 0.1512, 0.2214, 0.8135], ["O", 0.6692, 0.6779, 0.7846], ["Ti", 0.3668, 0.3754, 0.514], ["Ti", 0.1928, 0.3735, 0.7954], ["O", 0.4692, 0.0592, 0.7018], ["O", 0.7719, 0.2953, 0.9066], ["O", 0.8405, 0.5921, 0.8311], ["O", 0.9826, 0.8617, 0.5471], ["O", 0.4411, 0.6822, 0.8472], ["O", 0.4301, 0.4119, 0.5825], ["O", 0.2449, 0.0478, 0.9629], ["O", 0.6788, 0.2262, 0.5783], ["O", 0.9821, 0.9149, 0.9054], ["O", 0.4954, 0.2669, 0.5152], ["O", 0.381, 0.3703, 0.9815], ["Al", 0.9388, 0.0633, 0.9218], ["O", 0.5523, 0.2035, 0.9586], ["Ti", 0.9921, 0.0238, 0.5341], ["Ti", 0.3699, 0.8754, 0.509], ["Ti", 0.7108, 0.351, 0.6793], ["O", 0.7892, 0.3568, 0.8176], ["O", 0.9269, 0.1372, 0.8719], ["O", 0.9782, 0.4791, 0.9039], ["Ti", 0.3202, 0.9374, 0.9278], ["Al", 0.0872, 0.5916, 0.9272], ["O", 0.993, 0.9766, 0.7538], ["Al", 0.5662, 0.8169, 0.5851], ["O", 0.2409, 0.6157, 0.6827], ["O", 0.4658, 0.9455, 0.8902], ["O", 0.6995, 0.453, 0.5284]]}, "structure_after_r2scan": {"lattice_angstrom": [[10.88, 0.0, 0.0], [0.0, 10.88, 0.0], [0.0, 0.0, 31.393]], "sites_fractional": [["Si", 0.0169, 0.0333, 0.4318], ["Si", 0.232, 0.2308, 0.429], ["Si", 0.0134, 0.5199, 0.4301], ["Si", 0.2205, 0.7218, 0.4326], ["Si", 0.5147, 0.0189, 0.429], ["Si", 0.7258, 0.2217, 0.4338], ["Si", 0.5109, 0.5282, 0.4376], ["Si", 0.7302, 0.7241, 0.4371], ["Si", 0.1232, 0.3764, 0.389], ["Si", 0.3734, 0.1244, 0.3868], ["Si", 0.1186, 0.8752, 0.3926], ["Si", 0.3718, 0.6252, 0.3904], ["Si", 0.6195, 0.3775, 0.3951], ["Si", 0.8724, 0.1296, 0.3887], ["Si", 0.6271, 0.8698, 0.3921], ["Si", 0.8694, 0.6266, 0.3895], ["Si", 0.9987, 0.2522, 0.3459], ["Si", 0.2467, 0.9951, 0.3468], ["Si", 0.9969, 0.7516, 0.3472], ["Si", 0.2511, 0.4988, 0.3464], ["Si", 0.5011, 0.254, 0.3472], ["Si", 0.7496, 0.9966, 0.3473], ["Si", 0.4993, 0.75, 0.3474], ["Si", 0.7463, 0.4962, 0.348], ["Si", 0.125, 0.125, 0.3032], ["Si", 0.375, 0.375, 0.3032], ["Si", 0.125, 0.625, 0.3032], ["Si", 0.375, 0.875, 0.3032], ["Si", 0.625, 0.125, 0.3032], ["Si", 0.875, 0.375, 0.3032], ["Si", 0.625, 0.625, 0.3032], ["Si", 0.875, 0.875, 0.3032], ["Si", 0.0, 0.0, 0.2599], ["Si", 0.25, 0.25, 0.2599], ["Si", 0.0, 0.5, 0.2599], ["Si", 0.25, 0.75, 0.2599], ["Si", 0.5, 0.0, 0.2599], ["Si", 0.75, 0.25, 0.2599], ["Si", 0.5, 0.5, 0.2599], ["Si", 0.75, 0.75, 0.2599], ["Si", 0.125, 0.375, 0.2166], ["Si", 0.375, 0.125, 0.2166], ["Si", 0.125, 0.875, 0.2166], ["Si", 0.375, 0.625, 0.2166], ["Si", 0.625, 0.375, 0.2166], ["Si", 0.875, 0.125, 0.2166], ["Si", 0.625, 0.875, 0.2166], ["Si", 0.875, 0.625, 0.2166], ["Si", 0.0, 0.25, 0.1733], ["Si", 0.25, 0.0, 0.1733], ["Si", 0.0, 0.75, 0.1733], ["Si", 0.25, 0.5, 0.1733], ["Si", 0.5, 0.25, 0.1733], ["Si", 0.75, 0.0, 0.1733], ["Si", 0.5, 0.75, 0.1733], ["Si", 0.75, 0.5, 0.1733], ["Si", 0.125, 0.125, 0.13], ["Si", 0.375, 0.375, 0.13], ["Si", 0.125, 0.625, 0.13], ["Si", 0.375, 0.875, 0.13], ["Si", 0.625, 0.125, 0.13], ["Si", 0.875, 0.375, 0.13], ["Si", 0.625, 0.625, 0.13], ["Si", 0.875, 0.875, 0.13], ["Si", 0.0036, 0.9972, 0.0881], ["Si", 0.2511, 0.2495, 0.0877], ["Si", 0.0043, 0.4946, 0.0844], ["Si", 0.2507, 0.7454, 0.0859], ["Si", 0.5063, 0.9996, 0.0866], ["Si", 0.747, 0.2527, 0.0867], ["Si", 0.4992, 0.5008, 0.0856], ["Si", 0.7482, 0.7535, 0.0863], ["Si", 0.1324, 0.3639, 0.0401], ["Si", 0.386, 0.1332, 0.0464], ["Si", 0.1265, 0.8735, 0.0436], ["Si", 0.3716, 0.6206, 0.0401], ["Si", 0.6294, 0.381, 0.0415], ["Si", 0.8769, 0.1243, 0.0481], ["Si", 0.6269, 0.8802, 0.0393], ["Si", 0.8725, 0.6248, 0.0449], ["Si", 0.9962, 0.236, 0.0009], ["Si", 0.2841, 0.9825, 0.0093], ["Si", 0.979, 0.7648, 0.0031], ["Si", 0.2773, 0.4663, 0.996], ["Si", 0.4907, 0.2689, 0.9996], ["Si", 0.7874, 0.9851, 0.0009], ["Si", 0.5026, 0.7459, 0.9988], ["Si", 0.7218, 0.5394, 0.9994], ["O", 0.4616, 0.8198, 0.7433], ["Ti", 0.3118, 0.4453, 0.7103], ["Ti", 0.4613, 0.995, 0.7579], ["O", 0.2806, 0.7686, 0.4769], ["Ti", 0.4492, 0.3297, 0.6338], ["Al", 0.8594, 0.4031, 0.9334], ["O", 0.8477, 0.2376, 0.657], ["O", 0.2052, 0.8392, 0.7251], ["O", 0.54, 0.661, 0.6158], ["Al", 0.6863, 0.1743, 0.9287], ["Ti", 0.5437, 0.757, 0.888], ["O", 0.2848, 0.7165, 0.596], ["O", 0.238, 0.9787, 0.884], ["O", 0.7966, 0.7632, 0.4817], ["O", 0.6418, 0.6794, 0.6984], ["O", 0.4011, 0.158, 0.6268], ["O", 0.3849, 0.7758, 0.6665], ["O", 0.6203, 0.6265, 0.4493], ["O", 0.3857, 0.8741, 0.9926], ["Ti", 0.1245, 0.8367, 0.8836], ["Al", 0.1597, 0.9917, 0.7352], ["O", 0.2435, 0.7798, 0.9224], ["Ti", 0.367, 0.638, 0.6357], ["Ti", 0.7983, 0.1349, 0.6128], ["O", 0.0338, 0.1352, 0.9648], ["O", 0.6771, 0.3553, 0.7376], ["O", 0.9424, 0.4624, 0.4711], ["O", 0.7376, 0.8947, 0.7414], ["O", 0.7241, 0.4709, 0.6514], ["O", 0.3772, 0.3377, 0.7563], ["Ti", 0.767, 0.4659, 0.7877], ["O", 0.0699, 0.667, 0.7691], ["O", 0.3167, 0.4396, 0.8309], ["O", 0.2944, 0.0154, 0.7714], ["Ti", 0.5397, 0.3026, 0.768], ["O", 0.5911, 0.2492, 0.6603], ["Ti", 0.8144, 0.186, 0.8487], ["O", 0.497, 0.7822, 0.5372], ["O", 0.9601, 0.3396, 0.5545], ["O", 0.0849, 0.6587, 0.8756], ["Ti", 0.8554, 0.7586, 0.5372], ["O", 0.7367, 0.8021, 0.5738], ["O", 0.2961, 0.9384, 0.5514], ["O", 0.5696, 0.4336, 0.8056], ["Al", 0.9992, 0.5323, 0.8548], ["O", 0.5423, 0.1428, 0.7823], ["O", 0.4918, 0.7525, 0.9433], ["Al", 0.0423, 0.8117, 0.7863], ["O", 0.126, 0.1225, 0.5355], ["O", 0.4423, 0.4918, 0.4824], ["O", 0.2285, 0.9833, 0.6362], ["O", 0.8877, 0.8244, 0.8079], ["O", 0.8862, 0.4812, 0.7492], ["O", 0.9083, 0.605, 0.549], ["O", 0.1219, 0.2229, 0.619], ["Ti", 0.2385, 0.0485, 0.8311], ["Ti", 0.5378, 0.0365, 0.845], ["O", 0.7592, 0.515, 0.9505], ["Ti", 0.3213, 0.8864, 0.6044], ["O", 0.1694, 0.1206, 0.704], ["O", 0.6628, 0.1142, 0.8752], ["O", 0.0705, 0.4448, 0.8142], ["O", 0.232, 0.3692, 0.548], ["Al", 0.0382, 0.5159, 0.7627], ["Ti", 0.6632, 0.285, 0.5278], ["O", 0.951, 0.0055, 0.4777], ["O", 0.2942, 0.2906, 0.4709], ["O", 0.6993, 0.7609, 0.8726], ["Al", 0.8522, 0.9568, 0.7746], ["O", 0.4963, 0.9198, 0.611], ["O", 0.4523, 0.9723, 0.473], ["O", 0.7001, 0.0271, 0.6411], ["O", 0.8091, 0.0848, 0.803], ["Ti", 0.231, 0.1505, 0.6522], ["O", 0.1627, 0.4251, 0.742], ["Ti", 0.434, 0.5412, 0.8103], ["O", 0.3762, 0.5893, 0.7566], ["Al", 0.7835, 0.715, 0.828], ["Al", 0.609, 0.5783, 0.6578], ["O", 0.1417, 0.8817, 0.8237], ["Ti", 0.3231, 0.7316, 0.7198], ["Ti", 0.1107, 0.2684, 0.5627], ["O", 0.613, 0.639, 0.9964], ["O", 0.2994, 0.3281, 0.669], ["Ti", 0.6334, 0.769, 0.7445], ["O", 0.3904, 0.1089, 0.8436], ["O", 0.1287, 0.1291, 0.4427], ["O", 0.7685, 0.2501, 0.4831], ["O", 0.7868, 0.0569, 0.9514], ["O", 0.8848, 0.8766, 0.9881], ["O", 0.9026, 0.0699, 0.5747], ["O", 0.91, 0.3408, 0.9805], ["Ti", 0.5382, 0.0606, 0.6476], ["O", 0.4691, 0.4895, 0.6685], ["O", 0.0231, 0.69, 0.9621], ["Ti", 0.8811, 0.4585, 0.5252], ["O", 0.2162, 0.5144, 0.9522], ["O", 0.555, 0.9224, 0.8041], ["O", 0.1172, 0.6192, 0.4462], ["O", 0.6218, 0.1162, 0.4415], ["O", 0.172, 0.1993, 0.8158], ["O", 0.6844, 0.6589, 0.7866], ["Ti", 0.3755, 0.3659, 0.514], ["Ti", 0.2134, 0.3515, 0.7974], ["O", 0.4887, 0.0348, 0.7016], ["O", 0.776, 0.2899, 0.9059], ["O", 0.8562, 0.5712, 0.8324], ["O", 0.9954, 0.849, 0.545], ["O", 0.461, 0.6592, 0.8497], ["O", 0.4472, 0.3952, 0.5848], ["O", 0.2654, 0.0273, 0.9597], ["O", 0.6884, 0.2072, 0.5788], ["O", 0.0026, 0.9107, 0.9086], ["O", 0.5055, 0.2604, 0.5149], ["O", 0.3863, 0.367, 0.9827], ["Al", 0.9511, 0.0543, 0.9271], ["O", 0.5599, 0.1999, 0.96], ["Ti", 0.0019, 0.0112, 0.533], ["Ti", 0.3829, 0.8625, 0.5087], ["Ti", 0.7291, 0.3318, 0.6795], ["O", 0.8082, 0.3358, 0.8175], ["O", 0.9409, 0.1309, 0.8774], ["O", 0.9872, 0.4703, 0.9064], ["Ti", 0.3463, 0.9039, 0.9312], ["Al", 0.0931, 0.5869, 0.9294], ["O", 0.0106, 0.9521, 0.7554], ["Al", 0.5809, 0.7926, 0.5842], ["O", 0.2597, 0.5931, 0.6835], ["O", 0.4827, 0.9195, 0.8868], ["O", 0.7147, 0.4406, 0.5336]]}, "definitions": "The barrier for holes is the channel's valence edge less the insulator's, and that for electrons is the insulator's conduction edge less the channel's. By our own rule, the glass's valence edge passes over one filled level for every 20 anions, which in oxides usually puts it 0.2 to 0.7 eV under the highest, and with nitrogen can put it further. Its conduction edge passes over up to as many empty levels that are spread over fewer than ten atoms.", "notes_on_the_results": {"why_null": "Most of this design's stacks have no gap, so charge can cross their interfaces and pin the line-up. The mean barriers are left null, as are those of each stack with no gap."}, "run_times": ["r²SCAN and HSE06 on the channel's crystal in our DFT code (8 atoms): 26 s on 16 vCPUs (Intel Xeon).", "melt, quench and vibrations of the glass with PET-MAD, 6 runs (114 atoms): 1,011 to 3,259 s each on 4 vCPUs (AMD EPYC, Intel Xeon).", "r²SCAN relaxation of the glass in our DFT code, 6 runs (114 atoms): 155 to 1,145 s each on 16 vCPUs (AMD EPYC, Intel Xeon).", "levels of the glass in our DFT code, once with HSE06 and twice with dielectric-dependent PBE0, 6 runs (114 atoms): 428 to 789 s each on 16 vCPUs (AMD EPYC, Intel Xeon).", "melt and quench of the insulator on the channel with PET-MAD, 10 runs (218 atoms): 627 to 1,210 s each on 16 vCPUs (AMD EPYC, Intel Xeon).", "r²SCAN relaxation of the stack in our DFT code, 10 runs (218 atoms): 109 to 394 s each on 16 vCPUs (AMD EPYC, Intel Xeon)."]}